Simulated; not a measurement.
{"formula": "BaNdZn3GaO7", "space_group": "P6_3mc", "property": "elastic stiffness", "method": {"name": "r²SCAN, from the stresses under strains of about 1% with the atoms relaxed, at 0 K", "program": "our DFT code", "known_error": "In our tests of r²SCAN on semiconductors and insulators without moments, the bulk modulus was typically 6% from the measured one (167 crystals), and the shear modulus 4%, mostly too high (57)."}, "notes": ["The constants are the independent ones, in Voigt's notation, with x along a and y in the plane of a and b.", "The first three moduli are a polycrystal's, as Hill's means of Reuss's and Voigt's bounds, and they give the sound speeds and the Debye temperature. The hydrostatic bulk modulus is a single crystal's, in the limit of zero pressure. The minimum conductivity is Cahill's estimate of what vibrations alone would carry in the same solid fully disordered, at high temperature, and isn't the crystal's.", "An elastically stable crystal can still have unstable vibrations.", "With 4f held in the core, any softening from those electrons' order or their response to a strain is left out. In our tests on 19 such crystals of trivalent lanthanides, eight of them elements, the bulk modulus was typically 4% from the measured one.", "The remaining notes are on the crystal's structure and ground state.", "Nd is calculated as trivalent, with its 4f electrons held in the core, so their moment and levels are left out. Its PAW file is pslibrary's, regenerated with an added f projector that was set by agreement with VASP.", "The gap in r²SCAN is usually too narrow, but the 4f levels that are left out, above all Pr's and Tb's, can really lie inside a wide gap, and make the real one narrower still."], "structure": {"cell": {"a": 6.419, "c": 10.514}, "sites": [["Ba", "2b", "1/3", "2/3", 0], ["Nd", "2b", "1/3", "2/3", 0.3438], ["Zn", "6c", 0.1692, 0.8308, 0.6562], ["Ga", "2a", 0, 0, 0.4068], ["O", "2a", 0, 0, 0.2282], ["O", "6c", 0.1549, 0.8451, 0.4673], ["O", "6c", 0.4945, 0.5055, 0.199]], "relaxed_in": "r²SCAN", "starting_structure": "a calculated one from the Open Quantum Materials Database"}, "values": {"bulk_modulus_GPa": 123, "shear_modulus_GPa": 37.0, "young_modulus_GPa": 101, "poisson_ratio": 0.36, "elastically_stable": true, "elastic_constants_GPa": {"C11": 182, "C12": 113, "C13": 90.8, "C33": 164, "C44": 36.6}, "density_g_per_cm3": 5.84, "hydrostatic_bulk_modulus_GPa": 123, "bulk_modulus_bounds_GPa": [123, 124], "shear_modulus_bounds_GPa": [36.9, 37.1], "universal_anisotropy_index": 0.05, "bulk_over_shear_modulus": 3.33, "young_moduli_along_x_y_z_GPa": [102, 102, 108], "linear_compressibilities_along_x_y_z_per_TPa": [2.29, 2.29, 3.57], "longitudinal_sound_speed_km_per_s": 5.44, "transverse_sound_speed_km_per_s": 2.52, "mean_sound_speed_km_per_s": 2.84, "debye_temperature_K": 347, "minimum_lattice_thermal_conductivity_W_per_m_K": 0.98}, "ground_state": {"method": "r²SCAN", "program": "our DFT code", "energy_above_hull_meV_per_atom": 5, "magnetic_order_without_4f_moments": "none"}, "run_times": {"this_property": ["Our DFT code, r²SCAN relaxation in a fixed cell for the elastic constants, 5 runs (26 atoms, 75 k-points): from 15 s (2 steps) to 59 s (7 steps) on 16 vCPUs (AMD EPYC), summing to 2.9 min."]}}